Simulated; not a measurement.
{"formula": "In2CrPuO8", "space_group": "Cmmm", "property": "band gap", "method": {"name": "HSE06, without phonons or spin–orbit coupling", "program": "dft", "known_error": "We have no test on such magnets, and in our tests on four magnetic dioxides of actinides HSE06 missed the measured gap by 0.3 eV on average."}, "notes": ["The least direct gap is taken within one spin.", "HSE06 can hold up moments and open a false gap in a compound that is really a metal, as many with one d electron or a mixed valence are.", "Spin–orbit coupling, which is left out, splits a partly filled f shell, and may change this gap markedly.", "Coordinates of k are in the reciprocal axes of the conventional cell.", "The remaining notes are on the crystal's structure and ground state.", "A partly filled 5f shell has several states in r²SCAN, and a calculation can end in one that is up to 0.1 eV per atom above the lowest, with another gap and another ranking of the magnetic orders.", "r²SCAN puts the filled 5f levels of plutonium too high and the empty ones too low, so the real gap may be much wider than r²SCAN's, as it was by 1.5 to 2 eV in our tests of three dioxides.", "r²SCAN can choose the wrong magnetic order, or give one to a crystal that really has none."], "caution": "The crystal's structure or ground state is in some doubt; see the notes after the results.", "values": {"band_gap_eV": 1.71, "gap_type": "indirect", "valence_top_at": "Γ", "conduction_bottom_at": "zone-boundary point k = (0.5, 0.5, 0.5)", "least_direct_gap_eV": 1.99, "least_direct_gap_at": "zone-boundary point k = (0, 0, 0.5)", "band_gap_with_spin_orbit_eV": null}, "structure": {"cell": {"a": 6.696, "b": 6.876, "c": 6.418}, "sites": [["In", "4k", 0, 0, 0.2372], ["Cr", "2b", 0.5, 0, 0], ["Pu", "2c", 0.5, 0, 0.5], ["O", "4g", 0.223, 0, 0], ["O", "4h", 0.1969, 0, 0.5], ["O", "8n", 0, 0.3183, 0.2363]], "relaxed_in": "r²SCAN", "starting_structure": "a calculated one from the Alexandria database"}, "ground_state": {"method": "r²SCAN", "program": "dft", "energy_above_hull_meV_per_atom": 116, "band_gap_eV": 0.11, "band_gap_with_spin_orbit_eV": 0.12, "magnetic_order": "ferromagnetic"}, "notes_on_the_results": {"notes": ["Both edges belong to the majority spin.", "HSE06 with spin–orbit coupling isn't set up here for magnets. The change that the coupling makes in r²SCAN would leave a gap of 1.72 eV, but what it does to this partly filled shell there needn't hold in HSE06.", "The remaining notes are on the crystal's structure and ground state.", "The ground state's moments on plutonium are the spins alone, without the orbital moments that spin–orbit coupling brings. The real moments on plutonium, and their order, may be quite different, or they may vanish."]}, "run_times": {"this_property": ["HSE06 single point with band energies, 2 runs (12 atoms, 54 k-points, bands at 5 k-points, spin-polarised): 2.8 to 8.9 min each on 16 vCPUs (Intel Xeon).", "PBEsol+U single point, 8 runs (12 atoms, 3×3×3 k-mesh, spin-polarised): 9 to 57 s each on 4 vCPUs (Intel Xeon), summing to 2.5 min.", "PBEsol+U search for the lowest filling of the orbitals (12 atoms, 3×3×3 k-mesh, spin-polarised, light settings): 2.0 min on 4 vCPUs (Intel Xeon).", "Together these used 3.4 vCPU-hours."]}}